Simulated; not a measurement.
{"formula": "La3Ni3Al2", "space_group": "Pnma", "property": "Bader charges", "method": {"name": "r²SCAN, with Bader's analysis of the density", "program": "our DFT code", "known_error": "In our tests on over 100 crystals, our DFT code's and VASP's mean charges of an element differed by 0.01 e in the median, and by about 0.3 e at most, in perchlorates, where our DFT code's match a calculation with all the electrons."}, "notes": ["Sites are numbered by element in the order of the structure's list, and are given only where an element's atoms differ by 0.05 e or more.", "A Bader charge is not an oxidation state: in a salt it's usually smaller, and in an alloy it also counts how the atoms share the space.", "Our own script averages the atoms' charges, and gives any maximum of the density on a bond between two like atoms of a non-metal or metalloid to those atoms.", "Electrons between the atoms, as in an electride, count as an atom's unless the density has a maximum there."], "structure": {"cell": {"a": 7.793, "b": 13.818, "c": 6.466}, "sites": [["La", "4c", 0.1064, 0.25, 0.1197], ["La", "8d", 0.031, 0.6054, 0.3454], ["Ni", "4c", 0.2701, 0.25, 0.5491], ["Ni", "8d", 0.1158, 0.0473, 0.0996], ["Al", "8d", 0.1861, 0.5831, 0.8663]], "relaxed_in": "r²SCAN", "starting_structure": "a calculated one from the Alexandria database"}, "values": {"mean_charges_e": {"La": 1.2, "Ni": -1.87, "Al": 1.01}, "charges_of_unlike_sites_e": {"La1": 1.09, "La2": 1.25, "Ni1": -1.7, "Ni2": -1.96}, "mean_basin_volumes_Å3": {"La": 24.9, "Ni": 24.7, "Al": 12.7}}, "ground_state": {"method": "r²SCAN", "program": "our DFT code", "energy_above_hull_meV_per_atom": 12, "magnetic_order": "none"}, "run_times": {"this_property": ["Our DFT code, r²SCAN single point with Bader charges (32 atoms, 144 k-points): 96 s on 16 vCPUs (Intel Xeon)."]}}